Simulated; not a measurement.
{"material": "amorphous SiO₂/largely crystalline HfO₂ with an oxide layer of 75% W and 25% Ce", "family": "dipole layers between amorphous silica and largely crystalline hafnia", "design": {"dopant": "W", "codopant": "Ce", "share": 25}, "added_cations_1e14_per_cm2": {"Ce": 1.81, "W": 5.44}, "method": "Learned potentials made this structure. NEP89 quenched the two films, and PET-MAD relaxed them, and then, with every mass set to 25 u, melted the middle of the stack at 5000 K, held it at 3200 K for 4.5 ps, cooled it to 1400 K in 9 ps and then to 100 K, and relaxed it. r²SCAN at 500 eV (PAW, Γ point, dipole correction) then relaxed it for up to 12 steps, towards 0.12 eV/Å. Atoms tagged 0 stayed where the potentials put them, and those tagged 2 moved as one body. The undoped stacks' and crystalline oxides' values were calculated beforehand in the DFT code, with the same PAW files. A threshold shift is the vacuum step of a blank, which is the same stack with a layer of HfO₂, less this stack's.", "check_against_measurements": "This method missed its check: for six elements, differences between mean shifts were 0.32 V off, where 0.25 was allowed and predicting no change gives 0.44. That supports a large change's direction, and not its size. The other quantities are unchecked. No measured shift was compared for Ce. No measured shift was compared for W.", "limits": "There is no silicon channel, gate metal or fixed charge, and the layer was put at the interface by hand. The potentials have no explicit long-range electrostatics. PET-MAD's energies favour large dipoles more than r²SCAN's do, so it probably exaggerates differences between layers. The slab's free faces can set its gap. The melt's height is fixed by an assumed volume for each oxide, which the added thickness mostly repeats.", "note": "This is one small glass. Its step scatters from glass to glass by 0.6 to 1.2 V, depending on the layer, so only the mean of many is a prediction. A state's shares are as the DFT code divides it among the atoms, and another division would give other shares.", "zero_of_the_shifts": "The blank only adds HfO₂ to HfO₂, which should shift nothing, yet its vacuum step lies 0.26 ± 0.05 V from that of the stack with no layer, for an unknown cause. So the zero of these shifts is unsure by about that much, and those from the blank were mostly more negative than the measured ones.", "threshold_shift_of_all_cells_V": {"mean": -0.38, "standard_error": 0.066, "cells": 123, "mean_from_the_stack_with_no_layer": -0.108}, "r2SCAN": {"vacuum_step_hafnia_less_silica_eV": -0.884, "slab_gap_eV": 1.065, "highest_filled_state_shares": {"O": 0.92, "Si": 0.0, "Hf": 0.08, "W": 0.0, "Ce": 0.0}, "lowest_empty_state_shares": {"O": 0.04, "Si": 0.0, "Hf": 0.0, "W": 0.0, "Ce": 0.96}, "threshold_shift_V": 0.111, "largest_force_left_eV_per_angstrom": 0.239, "dopants": {"Ce": {"effective_coordination_number": 4.43, "oxygen_bond_angstrom": 2.199, "share_of_its_oxygens_on_Si": 0.56, "share_of_its_oxygens_on_Hf": 0.11}, "W": {"effective_coordination_number": 4.46, "oxygen_bond_angstrom": 1.823, "share_of_its_oxygens_on_Si": 0.16, "share_of_its_oxygens_on_Hf": 0.52}}, "Si_O_Si_bridges": 43, "oxygens_on_one_Si": 10, "O_O_bonds": 0}, "structure_from_the_learned_potentials": {"cell_angstrom": [10.5, 10.5, 31.0], "elements": "O O O O O O Si O O O O Si O Si O O O O O O Si Si O O O Si O O Si Si O O Si O O O Si Si O O O Si O Si O Si O O O O O Si Si Si O O Si Si O Si O Si O Si O O O Si O O O Si O O O Hf O O O Hf Hf Hf O O O Hf Hf O O O O O O O O O O O Hf O O Hf O Hf O Hf O O Hf Hf O O Hf O O Hf Hf Hf O O O O O Hf Hf Hf O O O O O O Hf O O O Hf Hf O O Hf Hf O O W O O W O W O Ce O O O O O O O W W O O O W Ce O O O O O O O O", "tags": "100011010110110101000100011010111101001101001011100110001101101100100010121122221211212212122221111112212112212121122112222121111212211211122212111111111111111111111111111111", "positions_angstrom": [[2.005, 3.677, 14.462], [0.661, 9.747, 8.406], [6.392, 0.08, 6.141], [7.056, 6.276, 8.03], [7.411, 7.344, 14.54], [6.536, 4.508, 9.9], [3.548, 4.322, 8.652], [8.19, 9.875, 14.197], [1.014, 5.761, 5.783], [1.398, 9.549, 10.812], [0.847, 3.797, 21.27], [2.032, 4.522, 6.082], [2.952, 5.563, 12.574], [6.895, 9.862, 10.106], [0.21, 8.219, 6.288], [8.547, 2.234, 9.728], [8.786, 9.761, 7.13], [3.243, 5.26, 9.94], [6.623, 9.384, 8.555], [3.448, 2.837, 9.3], [7.683, 5.137, 8.961], [2.576, 9.204, 11.903], [4.848, 4.446, 7.683], [6.923, 8.059, 6.205], [3.56, 4.6, 5.43], [10.346, 5.835, 9.755], [4.589, 3.803, 11.496], [0.083, 6.417, 8.194], [1.502, 10.493, 9.537], [8.781, 2.547, 8.155], [3.83, 8.377, 11.22], [0.406, 6.63, 11.093], [8.719, 8.365, 14.444], [1.747, 8.186, 12.869], [0.452, 0.403, 6.027], [10.14, 1.274, 14.242], [10.4, 6.648, 6.584], [6.131, 1.59, 6.708], [0.334, 4.24, 9.87], [6.539, 8.493, 10.891], [1.228, 3.154, 5.633], [0.752, 2.854, 10.599], [7.602, 1.926, 7.267], [0.953, 1.858, 6.594], [8.498, 10.305, 10.413], [5.069, 4.354, 6.076], [8.747, 5.832, 9.976], [2.941, 0.118, 12.588], [8.049, 1.284, 12.465], [2.431, 1.623, 7.203], [10.278, 2.245, 7.648], [8.616, 0.929, 13.998], [8.828, 1.296, 11.022], [3.51, 1.493, 8.395], [5.62, 2.829, 5.756], [5.017, 1.381, 7.861], [5.304, 7.845, 11.695], [6.018, 4.687, 11.436], [8.871, 6.285, 6.098], [3.131, 4.532, 11.408], [1.064, 1.557, 9.688], [7.275, 6.494, 6.439], [5.602, 6.237, 11.668], [0.464, 7.188, 12.668], [2.263, 4.556, 7.694], [8.531, 4.134, 8.023], [6.009, 0.592, 10.69], [10.399, 9.663, 6.96], [6.222, 5.468, 5.684], [3.064, 0.186, 9.204], [9.6, 7.962, 13.144], [7.186, 9.444, 7.02], [0.202, 6.825, 17.367], [4.046, 10.143, 25.558], [2.902, 9.198, 20.634], [9.102, 7.944, 21.492], [9.282, 2.496, 23.556], [7.542, 7.702, 25.512], [7.548, 10.145, 25.561], [5.793, 3.744, 25.14], [5.78, 2.576, 21.487], [7.544, 1.085, 24.036], [9.603, 1.135, 19.876], [7.658, 1.527, 21.716], [4.043, 2.45, 25.508], [0.773, 10.466, 20.172], [4.048, 6.33, 24.035], [9.295, 10.466, 23.747], [2.8, 8.398, 16.212], [4.042, 4.893, 25.566], [9.327, 8.364, 15.943], [2.288, 2.49, 23.555], [0.548, 4.89, 25.57], [9.29, 7.744, 23.555], [5.797, 10.467, 23.743], [7.698, 7.414, 18.005], [7.483, 1.61, 17.787], [5.724, 7.364, 16.701], [2.522, 2.726, 21.364], [7.609, 6.587, 21.944], [0.66, 1.271, 21.897], [5.797, 8.995, 25.133], [5.791, 2.493, 23.552], [0.015, 5.304, 20.134], [7.543, 4.894, 25.57], [9.492, 2.528, 21.391], [4.923, 1.117, 16.466], [0.538, 2.448, 25.511], [9.292, 3.744, 25.145], [5.789, 5.899, 21.273], [5.796, 5.214, 23.751], [1.84, 6.477, 19.682], [7.545, 6.333, 24.04], [3.892, 6.502, 21.91], [8.043, 9.433, 20.912], [2.299, 8.992, 25.133], [0.549, 6.327, 24.038], [7.616, 0.335, 19.612], [0.78, 9.036, 18.544], [2.304, 7.739, 23.548], [7.537, 2.451, 25.513], [4.052, 7.7, 25.506], [9.296, 5.217, 23.758], [2.202, 7.521, 21.428], [4.045, 1.081, 24.033], [2.433, 5.541, 14.505], [0.413, 6.448, 21.898], [2.526, 5.512, 16.736], [0.434, 8.967, 21.406], [0.553, 7.698, 25.505], [5.92, 5.852, 19.241], [2.296, 5.212, 23.748], [9.296, 8.996, 25.138], [8.84, 9.736, 18.285], [6.059, 9.554, 18.767], [0.546, 10.139, 25.564], [1.974, 7.515, 17.944], [4.117, 0.109, 19.974], [4.156, 3.801, 21.591], [2.293, 10.464, 23.744], [0.544, 1.08, 24.038], [2.294, 3.743, 25.141], [4.061, 1.152, 21.84], [5.798, 7.742, 23.548], [5.616, 7.604, 14.947], [5.391, 8.384, 13.207], [2.11, 2.55, 16.897], [9.346, 8.07, 17.845], [0.676, 6.104, 13.849], [2.104, 4.002, 17.802], [2.997, 3.71, 19.29], [1.842, 1.76, 13.757], [6.818, 3.766, 12.451], [4.46, 6.296, 14.642], [7.413, 1.749, 14.823], [6.048, 3.694, 16.547], [3.993, 7.66, 18.502], [6.741, 4.186, 21.285], [5.721, 7.92, 20.566], [5.758, 7.632, 18.782], [6.459, 2.043, 16.423], [5.084, 9.388, 15.363], [4.195, 2.132, 13.81], [2.014, 3.293, 11.557], [3.596, 10.031, 16.303], [5.583, 1.818, 12.504], [5.767, 1.343, 19.854], [3.391, 10.27, 18.047], [9.031, 4.083, 20.318], [2.39, 1.219, 19.89], [9.534, 7.14, 19.662], [10.199, 2.071, 11.591], [2.365, 0.394, 15.426], [0.435, 4.275, 18.362]]}, "structure_after_r2SCAN": {"cell_angstrom": [10.5, 10.5, 31.0], "elements": "O O O O O O Si O O O O Si O Si O O O O O O Si Si O O O Si O O Si Si O O Si O O O Si Si O O O Si O Si O Si O O O O O Si Si Si O O Si Si O Si O Si O Si O O O Si O O O Si O O O Hf O O O Hf Hf Hf O O O Hf Hf O O O O O O O O O O O Hf O O Hf O Hf O Hf O O Hf Hf O O Hf O O Hf Hf Hf O O O O O Hf Hf Hf O O O O O O Hf O O O Hf Hf O O Hf Hf O O W O O W O W O Ce O O O O O O O W W O O O W Ce O O O O O O O O", "tags": "100011010110110101000100011010111101001101001011100110001101101100100010121122221211212212122221111112212112212121122112222121111212211211122212111111111111111111111111111111", "positions_angstrom": [[1.986, 3.552, 14.344], [0.661, 9.747, 8.406], [6.392, 0.08, 6.141], [7.056, 6.276, 8.03], [7.625, 6.942, 14.294], [6.556, 4.402, 9.846], [3.548, 4.322, 8.652], [8.319, 9.555, 14.318], [1.014, 5.761, 5.783], [1.485, 9.499, 10.815], [1.138, 2.775, 21.1], [2.032, 4.522, 6.082], [3.02, 5.482, 12.56], [6.933, 9.793, 10.118], [0.21, 8.219, 6.288], [8.52, 2.176, 9.719], [8.786, 9.761, 7.13], [3.292, 5.228, 9.964], [6.623, 9.384, 8.555], [3.448, 2.837, 9.3], [7.683, 5.137, 8.961], [2.709, 9.142, 11.854], [4.848, 4.446, 7.683], [6.923, 8.059, 6.205], [3.56, 4.6, 5.43], [10.361, 5.788, 9.744], [4.606, 3.674, 11.502], [0.083, 6.417, 8.194], [1.507, 10.47, 9.554], [8.781, 2.547, 8.155], [3.944, 8.298, 11.157], [0.511, 6.54, 11.059], [8.884, 8.033, 14.41], [1.909, 8.101, 12.818], [0.452, 0.403, 6.027], [10.26, 0.947, 14.218], [10.4, 6.648, 6.584], [6.131, 1.59, 6.708], [0.311, 4.185, 9.856], [6.601, 8.437, 10.945], [1.228, 3.154, 5.633], [0.726, 2.82, 10.643], [7.602, 1.926, 7.267], [0.953, 1.858, 6.594], [8.519, 10.259, 10.383], [5.069, 4.354, 6.076], [8.756, 5.818, 9.978], [3.134, 0.045, 12.536], [8.097, 1.031, 12.526], [2.431, 1.623, 7.203], [10.278, 2.245, 7.648], [8.717, 0.611, 14.026], [8.813, 1.25, 11.037], [3.51, 1.493, 8.395], [5.62, 2.829, 5.756], [5.017, 1.381, 7.861], [5.37, 7.697, 11.687], [6.044, 4.527, 11.384], [8.871, 6.285, 6.098], [3.156, 4.434, 11.4], [1.031, 1.512, 9.735], [7.275, 6.494, 6.439], [5.695, 6.096, 11.588], [0.636, 7.091, 12.627], [2.263, 4.556, 7.694], [8.531, 4.134, 8.023], [6.042, 0.523, 10.716], [10.399, 9.663, 6.96], [6.222, 5.468, 5.684], [3.064, 0.186, 9.204], [9.767, 7.859, 13.07], [7.186, 9.444, 7.02], [0.498, 6.126, 17.163], [4.314, 9.103, 25.556], [3.066, 8.202, 20.513], [9.398, 6.992, 21.453], [9.55, 1.456, 23.554], [7.81, 6.663, 25.51], [7.816, 9.106, 25.558], [6.061, 2.704, 25.138], [5.963, 1.682, 21.468], [7.812, 0.045, 24.033], [9.902, 0.247, 19.873], [7.909, 0.644, 21.646], [4.311, 1.41, 25.505], [1.044, 9.486, 20.171], [4.316, 5.29, 24.032], [9.563, 9.426, 23.744], [3.008, 7.646, 16.072], [4.31, 3.853, 25.564], [9.505, 7.789, 15.882], [2.556, 1.45, 23.553], [0.816, 3.85, 25.568], [9.558, 6.704, 23.552], [6.065, 9.427, 23.741], [7.996, 6.589, 17.882], [7.683, 0.745, 17.83], [6.055, 6.593, 16.557], [2.675, 1.591, 21.466], [7.899, 5.663, 21.928], [0.893, 0.26, 21.931], [6.065, 7.955, 25.13], [6.059, 1.453, 23.55], [0.283, 4.354, 20.074], [7.811, 3.855, 25.568], [9.758, 1.594, 21.382], [5.063, 0.488, 16.438], [0.806, 1.408, 25.508], [9.56, 2.705, 25.142], [6.088, 5.209, 21.201], [6.064, 4.174, 23.748], [2.116, 5.608, 19.605], [7.813, 5.293, 24.038], [4.166, 5.513, 21.89], [8.348, 8.5, 20.885], [2.566, 7.952, 25.131], [0.817, 5.287, 24.035], [7.896, -0.525, 19.635], [1.027, 8.204, 18.512], [2.572, 6.699, 23.546], [7.805, 1.412, 25.511], [4.32, 6.661, 25.504], [9.564, 4.178, 23.756], [2.461, 6.539, 21.412], [4.312, 0.041, 24.03], [2.547, 5.374, 14.487], [0.7, 5.428, 21.859], [2.806, 4.898, 16.67], [0.716, 7.984, 21.43], [0.821, 6.658, 25.502], [6.29, 5.144, 19.184], [2.564, 4.172, 23.745], [9.564, 7.956, 25.136], [9.122, 8.898, 18.304], [6.4, 8.727, 18.645], [0.814, 9.099, 25.561], [2.27, 6.719, 17.931], [4.413, -0.915, 19.995], [4.233, 2.684, 21.552], [2.561, 9.424, 23.742], [0.812, 0.04, 24.035], [2.562, 2.704, 25.138], [4.332, 0.042, 21.86], [6.065, 6.702, 23.546], [5.857, 7.028, 14.837], [5.376, 8.048, 13.261], [2.276, 1.909, 16.388], [9.624, 7.274, 17.746], [0.826, 6.04, 13.845], [2.392, 3.268, 17.493], [3.518, 2.866, 18.72], [2.01, 1.494, 14.066], [6.862, 3.568, 12.362], [4.731, 5.709, 14.481], [7.567, 1.404, 14.939], [6.252, 2.996, 16.921], [4.29, 6.874, 18.303], [6.74, 3.353, 21.09], [5.82, 7.206, 20.444], [6.056, 6.86, 18.615], [6.623, 1.38, 16.567], [5.411, 8.742, 15.531], [4.272, 2.004, 13.937], [2.018, 3.246, 11.542], [3.803, 9.298, 16.27], [5.582, 1.67, 12.538], [5.989, 0.4, 19.874], [3.624, 9.48, 18.022], [9.26, 3.215, 20.416], [2.65, 0.24, 19.916], [9.822, 6.232, 19.588], [10.125, 2.088, 11.61], [2.653, -0.336, 15.277], [0.791, 3.445, 18.288]]}, "run_times": ["melt and quench of 2 cells with the learned potential PET-MAD, 64 runs (174 atoms): 2,205 to 5,605 s each on 4 vCPUs (AMD EPYC, Intel Xeon).", "r²SCAN relaxation, 128 runs (174 atoms): 479 to 16,549 s each on 16 vCPUs (AMD EPYC, Intel Xeon).", "HSE06 single point, 4 runs (174 atoms): 662 to 1,140 s each on 16 vCPUs (AMD EPYC, Intel Xeon)."]}